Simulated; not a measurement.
{"formula": "ZrP2Se6", "space_group": "R3", "property": "Raman spectrum", "method": {"name": "harmonic modes at Γ, from force constants by displacements in r²SCAN+rVV10, and Born charges and Raman tensors by perturbation theory in r²SCAN, with Placzek's formula for a powder's areas at 532 nm and 300 K, off resonance", "program": "The DFT code, with our own scripts for the modes, their symmetries and their areas", "known_error": "In our tests on 40 insulators, half of 110 measured Raman lines were met within 1.4%, and nine in ten within 7%; the line of largest area was the one that is measured strongest in 8 of 10 crystals (whose spectra we took from memory), and no efficiency was set against a measured one."}, "notes": ["Strongest means of largest area. Widths aren't calculated, and a narrow line may stand taller.", "Only a few kinds of bond are examined in naming a mode's motion, so it may also stretch others.", "Polar modes are given at their transverse frequencies, with only the Raman area that is scattered within about 15 cm⁻¹ of those. Their longitudinal and oblique waves scatter at other frequencies, and are left out of the lines, the total and the shares.", "Stability away from Γ wasn't calculated.", "The remaining notes are on the crystal's structure and ground state.", "The gap in r²SCAN+rVV10 is typically 20 to 30% too narrow, by our tests."], "caution": "Some of these results are doubtful; see the notes after them.", "structure": {"cell": {"a": 6.484, "c": 20.136}, "sites": [["Zr", "3a", 0, 0, 0], ["P", "3a", 0, 0, 0.2771], ["P", "3a", 0, 0, 0.387], ["Se", "9b", 0.0028, 0.3598, 0.752], ["Se", "9b", 0.0066, 0.6397, 0.5794]], "relaxed_in": "r²SCAN+rVV10", "starting_structure": "a calculated one from the Alexandria database"}, "values": {"lines_allowed_by_symmetry": 16, "strongest_line_cm-1": 223, "strongest_line_percent_of_area": 26, "strongest_line_efficiency_1e-9_per_cm_per_sr": 3300, "total_efficiency_1e-9_per_cm_per_sr": 13000, "lines": [{"frequency_cm-1": 62, "symmetry": "A", "area_percent_of_strongest": "<1", "kinetic_energy_and_motion": "Se 90%; turns P₂Se₆ groups"}, {"frequency_cm-1": 65, "symmetry": "E", "area_percent_of_strongest": 2, "kinetic_energy_and_motion": "Se 97%"}, {"frequency_cm-1": 76, "symmetry": "A", "area_percent_of_strongest": 28, "kinetic_energy_and_motion": "Se 100%; bends P₂Se₆ groups"}, {"frequency_cm-1": 98, "symmetry": "E", "area_percent_of_strongest": 11, "kinetic_energy_and_motion": "Se 88%; bends P₂Se₆ groups"}, {"frequency_cm-1": 118, "symmetry": "E", "area_percent_of_strongest": 17, "kinetic_energy_and_motion": "Se 84%; bends P₂Se₆ groups"}, {"frequency_cm-1": 136, "symmetry": "A", "area_percent_of_strongest": "<1", "kinetic_energy_and_motion": "Se 43%, P 32%, Zr 25%; bends P₂Se₆ groups"}, {"frequency_cm-1": 144, "symmetry": "E", "area_percent_of_strongest": 31, "kinetic_energy_and_motion": "Se 80%; bends P₂Se₆ groups"}, {"frequency_cm-1": 165, "symmetry": "E", "area_percent_of_strongest": 12, "kinetic_energy_and_motion": "Se 97%; bends P₂Se₆ groups"}, {"frequency_cm-1": 169, "symmetry": "A", "area_percent_of_strongest": 95, "kinetic_energy_and_motion": "Se 99%; bends P₂Se₆ groups"}, {"frequency_cm-1": 205, "symmetry": "E", "area_percent_of_strongest": 69, "kinetic_energy_and_motion": "Zr 56%, Se 44%; stretches Zr–Se"}, {"frequency_cm-1": 223, "symmetry": "A", "area_percent_of_strongest": 100, "kinetic_energy_and_motion": "Se 98%"}, {"frequency_cm-1": 241, "symmetry": "A", "area_percent_of_strongest": 1, "kinetic_energy_and_motion": "Se 60%, Zr 38%; stretches Zr–Se"}, {"frequency_cm-1": 315, "symmetry": "A", "area_percent_of_strongest": "<1", "kinetic_energy_and_motion": "P 55%, Se 32%; stretches P–Se symmetrically"}, {"frequency_cm-1": 435, "symmetry": "E", "area_percent_of_strongest": 8, "kinetic_energy_and_motion": "P 80%, Se 19%; stretches P–Se antisymmetrically"}, {"frequency_cm-1": 439, "symmetry": "E", "area_percent_of_strongest": 4, "kinetic_energy_and_motion": "P 84%, Se 15%; stretches P–Se antisymmetrically"}, {"frequency_cm-1": 498, "symmetry": "A", "area_percent_of_strongest": 2, "kinetic_energy_and_motion": "P 97%; stretches P–Se symmetrically"}], "optical_modes_by_where_symmetry_allows_them": {"Raman and infrared": "8A + 8E"}, "mean_electronic_permittivity": 7.47}, "ground_state": {"method": "r²SCAN+rVV10", "program": "dft", "energy_above_hull_meV_per_atom": 0, "magnetic_order": "none"}, "notes_on_the_results": {"notes": ["The line at 169 cm⁻¹ is 95% as strong as the strongest, so a small error could make them change places.", "In the vibration at 223 cm⁻¹, with the largest move of an atom taken as 0.1 Å, the first-order changes of length include +0.08 Å for P–Se (2.19 Å long), +0.07 Å for P–P (2.21 Å long) and −0.06 Å for Zr–Se (2.69 Å long).", "For the three strongest lines, the sites with at least 15% of the kinetic energy are: Se1 (50%) and Se2 (48%) in the A line at 223 cm⁻¹; Se1 (50%) and Se2 (48%) in the A line at 169 cm⁻¹; Zr (56%), Se2 (22%) and Se1 (22%) in the E line at 205 cm⁻¹. An element's sites are numbered in the structure's order.", "With a least direct gap of only 1.82 eV in r²SCAN+rVV10, the Raman strengths are rough, and in our test a gap of 1.2 eV gave ZnO the wrong strongest line. They grow fast as a gap narrows, so any error in the gap shows in them, and a laser of 2.33 eV that is near the real gap, or above it, gives other strengths, by resonance."]}, "run_times": {"this_property": ["r²SCAN+rVV10 finite-difference Γ-point phonons with their ground state (9 atoms, 81 k-points): 5.0 min on 4 vCPUs (Intel Xeon 6975P-C).", "r²SCAN DFPT permittivity and Born charges with their ground state (9 atoms, 81 k-points, further k-points of its own for the field's response): 52 s on 4 vCPUs (Intel Xeon Platinum 8259CL).", "r²SCAN DFPT Raman tensors and χ⁽²⁾ with their ground state (9 atoms, 4×4×4 k-mesh, further k-points of its own for the field's response): 2.2 min on 16 vCPUs (AMD EPYC).", "Together these used 59 vCPU-minutes."]}}